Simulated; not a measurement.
{"formula": "CeAuBi2", "space_group": "P4/nmm", "property": "magnetic ground state among collinear orders", "method": {"name": "r²SCAN+rVV10", "program": "dft", "known_error": "On compounds of Ce, Yb and the actinides in our tests, it told rightly whether a magnet has a net moment or is an antiferromagnet in 29 of 41, and gave moments to 30 of 43 that have no magnetic order."}, "notes": ["The moments are spins alone, and a site's is that within a sphere whose radius is about 0.4 of its atom's shortest bond.", "The values with spin–orbit coupling rest on a further run, with no atom moved and the spins started along c. All the others leave it out. A small change in Ce's spin doesn't show that the coupling matters little.", "r²SCAN leaves the 4f electron of trivalent Ce at the Fermi level, which can make an insulator a metal. A partly filled 4f shell has several states in r²SCAN, and a calculation can end in one that is up to 0.1 eV per atom above the lowest.", "r²SCAN+rVV10 can give a metal moments that are too large, or that the real one lacks, and can choose the wrong order.", "The moment on Ce is the spin alone, without the orbital moment, which opposes the spin and is usually larger."], "caution": "Some of these results are doubtful; see the notes after them.", "structure": {"origin_choice": 2, "cell": {"a": 4.64, "c": 9.988}, "sites": [["Ce", "2c", 0.25, 0.25, 0.2358], ["Au", "2a", 0.75, 0.25, 0], ["Bi", "2b", 0.75, 0.25, 0.5], ["Bi", "2c", 0.25, 0.25, 0.8143]], "relaxed_in": "r²SCAN+rVV10", "starting_structure": "a calculated one from the Materials Project"}, "values": {"magnetic_order": "antiferromagnetic", "kind_of_order_is_decided_in_this_method": true, "net_moment_μB_per_formula_unit": 0.0, "site_moments_μB": {"Ce": [0.99, -0.99]}, "with_spin_orbit": {"sizes_of_spin_moments_μB": {"Ce": 1.0}}, "without_it_on_the_same_k_points": {"sizes_of_spin_moments_μB": {"Ce": 1.0}}, "list_of_orders_from_another_structure_or_filling": [{"order": "the ground state's order (spins opposed in half of the Ce–Ce pairs at 4.65 Å, half at 5.69 Å and half at 6.17 Å)", "energy_meV_per_magnetic_atom": -80}, {"order": "spins opposed in none of the Ce–Ce pairs at 4.65 Å, all at 5.69 Å and all at 6.17 Å", "energy_meV_per_magnetic_atom": -19.8}, {"order": "spins opposed in none of the Ce–Ce pairs at 4.65 Å, none at 5.69 Å and all at 6.17 Å", "energy_meV_per_magnetic_atom": -14.0}, {"order": "spins opposed in none of the Ce–Ce pairs at 4.65 Å, all at 5.69 Å and none at 6.17 Å", "energy_meV_per_magnetic_atom": -10.4}, {"order": "spins opposed in all of the Ce–Ce pairs at 4.65 Å, half at 5.69 Å and half at 6.17 Å", "energy_meV_per_magnetic_atom": -9.9}, {"order": "parallel spins", "energy_meV_per_magnetic_atom": 0}]}, "measured": ["The measured magnetic order is antiferromagnetic, k = (0, 0, 1/2), at 2.8 K, by neutron diffraction, on a single crystal (Piva et al., Physical Review B, 2020).", "A real order can be non-collinear, or repeat over a longer distance than any of the few arrangements that are calculated."], "ground_state": {"method": "r²SCAN+rVV10", "program": "dft", "energy_above_hull_meV_per_atom": 30}, "notes_on_the_results": {"notes": ["By their coarse meshes of k-points, the list's energies can be several meV off.", "Spins are opposed in half of the Ce–Ce pairs at 4.64 Å and in half at 5.74 Å. The spins form (100) layers 2.3 Å apart, two up and two down.", "This is the lowest state found from seven collinear starts. The list's distances and energies, per Ce, are from rougher runs with fewer k-points, on the structure to which parallel spins first relaxed. With the two compared states relaxed and with the full k-points, this state lies 7.1 meV per Ce below parallel spins. The list leaves out the state without moments, which lies at +168.", "Parallel spins gain 89 meV per Ce by a distortion that changes the crystal's symmetry, to which an opposed order led, and the comparison allows for that. Much of that gain may come from another filling of the f orbitals, and not from the atoms' moves.", "In its magnetic order, a distortion shifts atoms by up to 0.02 Å, which is averaged out in the structure that is given.", "The list is from before parallel spins gained 89 meV per Ce, so its differences hold much of that gain, and aren't couplings of the spins."]}}